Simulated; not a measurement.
{"material": "amorphous W₇₈Ca₂₂", "nominal_atomic_percent": {"Ca": 22.0, "W": 78.0}, "how_its_cells_were_made": "The learned potential PET-MAD-S 1.6 cooled 6 melts of about 100 atoms (starting temperature 3000 to 3400 K) at 33 to 38 K/ps, with its pressure corrected to DFT's, to 45% of their starting temperature, and then to 300 K in a few ps. VASP, in r²SCAN at one k-point, without spin, then relaxed each glass's atoms and volume at 0 K. So fast a quench leaves more disorder than a real glass has, and the composition may really crystallise or unmix.", "caution": "Some of these results are doubtful; see the notes after them.", "cell": "Number 6 of 6. One cell's values scatter about the glass's.", "atoms_in_the_cell": {"Ca": 22, "W": 78}, "structure": {"method": "A learned potential's quench, relaxed in r²SCAN by VASP.", "cubic_cell_side_angstrom": 13.197, "positions_angstrom": {"Ca": [[9.43, 6.74, 10.49], [5.06, 3.81, 1.84], [9.41, 0.36, 6.44], [9.94, 10.24, 8.49], [5.47, 5.9, 5.39], [5.84, 7.63, 1.45], [4.24, 0.56, 8.52], [5.5, 1.77, 5.23], [8.4, 3.64, 8.12], [6.72, 8.01, 8.71], [9.48, 2.76, 3.62], [9.42, 5.92, 1.67], [9.47, 6.62, 6.14], [6.04, 0.13, 1.54], [5.61, 2.11, 11.51], [5.84, 11.09, 7.07], [5.45, 5.83, 11.33], [10.61, 3.36, 11.95], [5.3, 10.46, 3.45], [9.15, 10.07, 4.39], [9.58, 0.43, 10.17], [6.98, 11.77, 11.1]], "W": [[0.35, 2.31, 12.76], [3.51, 8.31, 12.24], [0.27, 4.95, 12.78], [13.11, 11.73, 1.79], [12.28, 10.32, 3.84], [11.98, 8.91, 6.1], [2.78, 3.72, 4.46], [7.66, 10.52, 0.84], [2.82, 12.47, 1.82], [13.11, 8.95, 1.78], [12.73, 1.05, 10.56], [9.04, 12.79, 0.08], [2.97, 1.46, 3.17], [3.03, 3.75, 9.63], [1.01, 5.68, 8.41], [3.22, 8.36, 4.62], [1.39, 8.04, 7.11], [0.79, 7.9, 4.14], [11.96, 7.55, 8.38], [12.55, 10.32, 12.86], [12.5, 6.21, 10.67], [2.29, 6.0, 5.78], [12.57, 6.25, 6.09], [12.19, 12.92, 8.34], [12.01, 11.58, 6.11], [11.64, 2.41, 8.43], [12.0, 8.91, 10.7], [5.95, 9.03, 11.8], [0.34, 5.01, 4.04], [0.87, 12.75, 4.19], [0.56, 1.03, 1.8], [0.16, 2.43, 3.98], [11.22, 1.31, 1.59], [12.58, 1.1, 6.13], [13.18, 10.2, 8.41], [0.34, 3.66, 10.12], [1.57, 12.46, 9.74], [2.9, 5.96, 0.47], [3.64, 6.04, 8.32], [2.27, 1.49, 5.81], [3.22, 12.35, 4.94], [2.22, 5.96, 11.01], [9.95, 10.66, 12.18], [11.53, 4.89, 8.38], [4.2, 10.7, 10.44], [2.01, 10.39, 3.18], [12.33, 3.8, 1.8], [1.06, 12.75, 12.56], [11.51, 13.16, 3.86], [1.81, 3.66, 1.8], [11.6, 7.35, 3.69], [2.64, 8.21, 1.79], [2.92, 5.98, 3.13], [8.53, 8.61, 12.81], [1.26, 8.01, 9.74], [4.01, 8.38, 7.03], [1.4, 12.47, 7.04], [3.06, 1.51, 0.43], [11.59, 7.35, 12.97], [10.42, 9.02, 1.48], [0.46, 6.33, 1.79], [12.22, 11.57, 10.6], [2.07, 10.39, 0.43], [11.6, 13.08, 12.78], [2.37, 1.54, 10.96], [1.23, 1.61, 8.4], [1.64, 10.22, 11.04], [2.8, 10.46, 8.13], [3.64, 12.56, 12.11], [3.28, 3.68, 7.08], [3.85, 8.28, 9.66], [11.5, 3.77, 5.91], [2.8, 3.75, 12.32], [1.24, 10.22, 5.71], [10.42, 11.6, 1.82], [0.67, 3.68, 6.71], [4.86, 10.61, 0.25], [0.87, 7.86, 12.61]]}}, "density": {"method": "The volume that VASP's r²SCAN gave after the learned potential's quench.", "known_error": "Against 31 measured amorphous metals it was 3% high on average, and its root-mean-square error in a change was 9%.", "g_per_cm3": 11.0}, "resistivity": {"method": "Calculated by the Kubo–Greenwood formula, in r²SCAN without spin, by our plane-wave PAW DFT code, at 500 eV on a shifted 3×3×3 mesh. The formula's delta function is broadened to a half-width of 0.1 eV at 1/e of its height. The conductivity is averaged over the axes. The structure is VASP's relaxed one, with no thermal motion, so the temperature enters only by the Fermi function. Spin–orbit coupling, localisation beyond the cell, and a real sample's impurities, voids and surfaces are left out.", "known_error": "It narrowly missed our bar on 93 measured amorphous metals with under 40% of Mn, Fe and Co. It was about 10% low on average, and the root-mean-square error of the logarithm was 26% (32% among films), against 53% for one constant. By a split made afterwards, the 71 that are based on transition metals give 21% against 28%, with 83% of clearly different pairs in the right order, where our bar is 85%. All ten that measure over 300 µΩ cm came out at 0.4 to 0.7 of that. Only one of the 93 held nitrogen, and none was a boride or phosphide of an early transition metal.", "at_300_k_microohm_cm": 188.0, "at_other_broadenings_microohm_cm": {"0.05 eV": 219.0, "0.2 eV": 176.0, "0.4 eV": 169.0}, "notes_on_the_results": {"cautions": ["Among the checked alloys that were calculated at 100 to 200 µΩ cm, one constant did as well as this method (22%), so a small difference from another such alloy may not be real."]}}, "density_of_states": {"method": "Our sums over the same levels, in r²SCAN without spin, by our plane-wave PAW DFT code, each broadened by exp(−x²/s²) with s = 0.15 eV, and counting both spins.", "known_error": "It wasn't checked against measurements. A measured Sommerfeld coefficient is larger than the bare one, by the electrons' coupling to vibrations and spins.", "at_the_fermi_level_per_ev_and_atom": 0.78}, "notes_on_the_results": {"caution": ["Some or all of this alloy's cells have partly unmixed, into domains about as wide as a cell. So the values can depend on the cell's size, and needn't be a uniform glass's."]}, "run_times": ["r²SCAN ground state and Kubo–Greenwood sums in our DFT code (100 atoms): 497 s on 16 vCPUs (AMD EPYC)."]}